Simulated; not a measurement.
{"formula": "Sr3CoPtO6", "space_group": "C2/c", "property": "magnetic ordering temperature, exchange couplings and magnons", "method": {"name": "r²SCAN+U (U = 2.3 eV on Co) fit to collinear orders' energies, with a classical Monte Carlo", "program": "The DFT code and UppASD 6.0.2", "known_error": "On oxides and fluorides with a U it was mostly too low, and came within a quarter of the measured ordering temperature for 7 of 9 in our first test but only 1 of 11 in a second, where it gave 0.1 to 2 times the measured one, and it was far too high for a ferromagnetic iodide."}, "notes": ["These values belong to the calculated collinear order, which may well not be the real one, and another order would have others.", "The couplings are from the energies of collinear orders, with the relaxed crystal held. 19 runs were made, in cells of up to 44 atoms. The k-meshes have 16 to 32 points.", "The model leaves out anisotropy, which can hold a collinear order against a small gain.", "The Curie–Weiss temperature is much rougher than an ordering temperature, and can have the wrong sign where couplings compete.", "A coupling's neighbours are the number of such pairs that an atom of its first site has, on average.", "With the same couplings, quantum spins S would have mean-field and Curie–Weiss temperatures (S + 1)/S times as large as these classical ones.", "With a U the couplings and magnons may still be too strong. Classical spins order too low, which can hide that in the temperature.", "The values leave out spin–orbit coupling.", "The remaining notes are on the crystal's structure and ground state.", "In our tests on oxides, the gap in r²SCAN with a U missed measured ones by 0.5 eV on average, and was about as often too wide as too narrow.", "r²SCAN+U can choose the wrong magnetic order, or give one to a crystal that really has none.", "With a U, an order of the d orbitals can distort a crystal far more than it really does."], "caution": "Some of these results are doubtful; see the notes after them.", "structure": {"cell": {"a": 9.334, "b": 9.603, "c": 6.679, "beta": 92.2}, "sites": [["Sr", "4e", 0, 0.1129, 0.25], ["Sr", "8f", 0.1836, 0.4312, 0.3859], ["Co", "4e", 0, 0.746, 0.25], ["Pt", "4c", 0.25, 0.25, 0], ["O", "8f", 0.0589, 0.3453, 0.0355], ["O", "8f", 0.1269, 0.0873, 0.9058], ["O", "8f", 0.2234, 0.3158, 0.7131]], "relaxed_in": "r²SCAN+U (U = 2.3 eV on Co)", "starting_structure": "a calculated one from the Materials Cloud three-dimensional crystals database, as copied in the data set Massive Atomic Diversity"}, "values": {"curie_temperature_K": null, "mean_field_temperature_K": null, "curie_weiss_temperature_K": -1.7, "model_keeps_the_order": false, "magnon_bandwidth_meV": null, "mean_spins_with_what_they_induce_μB": {"Co": 3.0}, "chief_couplings": [{"pair": "Co–Co", "distance_Å": 5.63, "neighbours": 2, "J_meV": -0.14}, {"pair": "Co–Co", "distance_Å": 5.79, "neighbours": 2, "J_meV": 0.02}, {"pair": "Co–Co", "distance_Å": 5.84, "neighbours": 2, "J_meV": 0.01}, {"pair": "Co–Co", "distance_Å": 5.91, "neighbours": 2, "J_meV": 0.02}, {"pair": "Co–Co", "distance_Å": 6.68, "neighbours": 2, "J_meV": -0.02}, {"pair": "Co–Co", "distance_Å": 6.7, "neighbours": 4, "J_meV": -0.01}, {"pair": "Co–Co", "distance_Å": 9.33, "neighbours": 6, "J_meV": -0.03}]}, "ground_state": {"method": "r²SCAN+U", "program": "dft", "energy_above_hull_meV_per_atom": 0, "magnetic_order": "ferromagnetic", "kind_of_order_is_decided_in_this_method": false}, "notes_on_the_results": {"notes": ["They are fitted to E = −Σ J e·e over pairs of unit vectors, so a positive J favours parallel spins. There are 8 couplings, out to 9.3 Å, which take in those of longer bonds. The fit misses the energies by 0.00 meV per spin, where those energies span 0.41 meV per spin. One of the orders lies 0.41 meV per spin below the calculated order.", "All of one atom's couplings add up to: Co −0.43 meV.", "Cooled in UppASD, the model ends in a spiral with a period of about 13 Å, 0.46 meV per spin below this order. In that state the Co–Co pairs at 5.63 Å that are parallel in this order have a mean cosine of −0.94, and the Co–Co pairs at 9.33 Å that are parallel in this order have a mean cosine of −0.84.", "In a classical Monte Carlo (UppASD) the cooled state orders at 1.2 K, against 1.8 K in mean field. Since that state isn't the collinear order that was calculated, neither of its temperatures is given as a value.", "The remaining notes are on the crystal's structure and ground state.", "The crystal's relaxation began in space group R-3c with 22 atoms in the primitive cell, and didn't keep that symmetry.", "The magnetic order is undecided, since the lowest states are too close to rank with confidence.", "The gap depends on the order: in r²SCAN+U and on the same k-points, another state, with opposed spins and no net moment, has a gap that is 0.17 eV wider."]}, "run_times": {"this_property": ["r²SCAN+U single point, 2 runs (22 atoms, 32 k-points, spin-polarised): 26 to 40 s each on 4 vCPUs (AMD EPYC).", "r²SCAN+U single point, 17 runs (44 atoms, 16 k-points, spin-polarised): 18 to 50 s each on 16 vCPUs (AMD EPYC), summing to 7.6 min.", "UppASD, classical Heisenberg Monte Carlo temperature scan with the model's ground state (2 spins and 20 couplings per cell, supercells of some thousands of spins): 22 s on 16 vCPUs (AMD EPYC).", "Together these used 2.2 vCPU-hours."]}}